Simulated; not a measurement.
{"formula": "RbKSiOSeS", "space_group": "P-1", "property": "Bader charges", "method": {"name": "r²SCAN+rVV10, with Bader's analysis of the density", "program": "our DFT code", "known_error": "In our tests on over 100 crystals, our DFT code's and VASP's mean charges of an element differed by 0.01 e in the median, and by about 0.3 e at most, in perchlorates, where our DFT code's match a calculation with all the electrons."}, "notes": ["A Bader charge is not an oxidation state: in a salt it's usually smaller, and in an alloy it also counts how the atoms share the space.", "Our own script averages the atoms' charges, and gives any maximum of the density on a bond between two like atoms of a non-metal or metalloid to those atoms.", "The remaining notes are on the crystal's structure and ground state.", "The gap in r²SCAN+rVV10 is typically 20 to 30% too narrow, by our tests."], "caution": "The crystal's structure or ground state is in some doubt; see the notes after the results.", "structure": {"cell": {"a": 6.803, "b": 6.975, "c": 7.003, "alpha": 83.59, "beta": 78.94, "gamma": 75.48}, "sites": [["Rb", "2i", 0.1118, 0.1839, 0.1816], ["K", "2i", 0.3625, 0.6005, 0.2986], ["Si", "2i", 0.3751, 0.0251, 0.6515], ["O", "2i", 0.3835, 0.9383, 0.4315], ["Se", "2i", 0.1494, 0.3152, 0.6828], ["S", "2i", 0.3669, 0.8086, 0.8766]], "relaxed_in": "r²SCAN+rVV10", "starting_structure": "a calculated one from the Open Quantum Materials Database"}, "values": {"mean_charges_e": {"Rb": 0.83, "K": 0.83, "Si": 2.9, "O": -1.69, "Se": -1.39, "S": -1.48}, "mean_basin_volumes_Å3": {"Rb": 28.9, "K": 22.0, "Si": 5.0, "O": 17.1, "Se": 45.3, "S": 38.7}}, "ground_state": {"method": "r²SCAN+rVV10", "program": "our DFT code", "energy_above_hull_meV_per_atom": 35, "magnetic_order": "none"}, "notes_on_the_results": {"notes": ["The remaining notes are on the crystal's structure and ground state.", "The crystal's relaxation moved far from the starting structure."]}, "run_times": {"this_property": ["Our DFT code, r²SCAN+rVV10 single point with Bader charges (12 atoms, 140 k-points): 28 s on 16 vCPUs (Intel Xeon)."]}}